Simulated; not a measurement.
{"formula": "CoCr2O4", "space_group": "Fd-3m", "property": "the electronic and static permittivities, Born charges and optical vibrations at Γ", "method": {"name": "the dielectric response, starting from the crystal as relaxed in r²SCAN0", "program": "our DFT code", "run_in": "PBEsol+U", "as_run": ["Perturbation theory here doesn't take r²SCAN0 with spin, so the crystal was relaxed again in PBEsol+U, with a U of 3.32 eV on Co and 2.8 eV on Cr. Its cell is then 0.7% larger, and its gap on the k-mesh is 2.21 eV."], "in_general": "Perturbation theory gives the electronic permittivity and Born charges, without dispersion corrections. Where it can't take the ground state's functional, the crystal is relaxed in another. Harmonic vibrations give the ions' part. Against measurements, r²SCAN's electronic permittivity was typically 5% off (HSE06's 2%), at worst 31% high or 66% low, and the top frequency 3%. Across 120 crystals, r²SCAN's static permittivity was typically 4% off below 20, and 21% above. Our DFT code gives the electrons' response and force constants. A repeat uses VASP. Our own scripts take slopes where VASP gives only forces or Berry phases, impose symmetry and sum rules, find the modes, and apply Gonze and Lee's formulas.", "caveats": ["In our tests on other crystals, without a U, PBEsol's electronic permittivity was typically 10% above measurement, and more at narrow gaps."]}, "notes": ["Our DFT code calculated the response to a field and the vibrations at Γ by perturbation theory in PBEsol+U, for the relaxed crystal, in its magnetic order."], "values": {"electronic_permittivity": 6.08, "static_permittivity": 11.2, "refractive_index": 2.465, "birefringence": 0, "lowest_optical_vibration_at_Γ_in_cm⁻¹": 192, "highest_vibration_at_Γ_without_the_longitudinal_shift_in_cm⁻¹": 664, "highest_vibration_at_Γ_with_the_longitudinal_shift_in_cm⁻¹": 672}, "structure": {"origin_choice": 2, "cell": {"a": 8.305}, "sites": [["Co", "8a", 0.125, 0.125, 0.125], ["Cr", "16d", 0.5, 0.5, 0.5], ["O", "32e", 0.2621, 0.2621, 0.2621]], "relaxed_in": "r²SCAN0", "starting_structure": "a measured one from the Crystallography Open Database"}, "notes_on_the_results": {"notes": ["Perturbation theory here doesn't take r²SCAN0 with spin, so the crystal was relaxed again in PBEsol+U, with a U of 3.32 eV on Co and 2.8 eV on Cr. Its cell is then 0.7% larger, and its gap on the k-mesh is 2.21 eV. In our tests on other crystals, without a U, PBEsol's electronic permittivity was typically 10% above measurement, and more at narrow gaps.", "Electronic permittivity ε∞, with the ions held: 6.08. Well below the gap and above the vibrations, the mean gives a refractive index of 2.465.", "Born charges in e, as means over directions: Co +2.40, Cr +3.10 (principal values +2.61, +2.61 and +4.09), O −2.15.", "Static permittivity, with the ions free and the cell held: 11.2. Of the 5.14 that the ions add to the mean, 3.53 comes from the vibration at 481 cm⁻¹ (kinetic energy 66% O and 34% Cr), 0.73 from that at 583 cm⁻¹ (80% O and 19% Cr) and 0.67 from that at 208 cm⁻¹ (60% Co, 27% Cr and 13% O). The polar vibrations' mean frequency, weighted by what each adds and taken over inverse squares, is 387 cm⁻¹.", "Optical vibrations at Γ, without the longitudinal shift, in cm⁻¹: 192 (×3), 196 (×3), 208* (×3), 323 (×2), 387* (×3), 426 (×3), 450 (×2), 452 (×3), 478 (×2), 481* (×3), 494, 499 (×3), 582 (×3), 583* (×3), 635, 664. Those marked * are infrared-active. The lowest one's kinetic energy is 94% Co, and the highest one's 100% O. With the field that a long polar wave brings, the highest frequency in any direction is 672 cm⁻¹, and that vibration's kinetic energy is 73% O and 24% Cr."]}, "run_times": {"this_calculation": ["Our DFT code, PBEsol+U single point, 5 runs (14 atoms, spin-polarised): from 3 s (4×4×4 k-mesh, light settings) to 11 s (7×7×7 k-mesh) on 4 vCPUs (AMD EPYC), summing to 27 s.", "Our DFT code, PBEsol+U search for the lowest filling of the orbitals, 2 runs (14 atoms, 16 k-points, spin-polarised, light settings): 2 to 5 s each on 4 vCPUs (AMD EPYC).", "Our DFT code, PBEsol+U relaxation (14 atoms, 4×4×4 k-mesh, spin-polarised, 4 steps): 14 s on 4 vCPUs (AMD EPYC).", "Our DFT code, PBEsol+U single point with band energies, 4 runs (14 atoms, 7×7×7 k-mesh, spin-polarised): from 13 s (bands at 15 k-points) to 15 s (bands at 34 k-points) on 4 vCPUs (AMD EPYC), summing to 56 s.", "Our DFT code, PBEsol+U DFPT Γ-point phonons, permittivity and Born charges with their ground state (14 atoms, 5×5×5 k-mesh, spin-polarised): 1.9 min on 16 vCPUs (AMD EPYC).", "Together these used 38 vCPU-minutes."]}}